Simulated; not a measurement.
{"step": "CH2CHCH* → CHCHCH* + H*", "face": "TaSi₂(10-12)", "about": "Part of a network of reactions for the thermal atomic layer deposition of TaSi2 on itself. The slab was cut from the crystal at rev-vdW-DF2's lattice (a = 4.800, c = 6.586 Å), and is 7.6 Å thick, with its lowest 52% of atoms held and Si outermost. In rev-vdW-DF2 it had the lowest surface energy of 24 endings of 6 low-index faces that aren't polar, each in its smallest cell, at chemical potentials midway between those of the film's equilibria with its two neighbouring solids. In rev-vdW-DF2's tests of this slab with Cl, CO and an adatom, a finer k-mesh than the energies' moved an energy of adsorption by up to 0.009 eV (0.6%), a wider cell (where the site was the same) by 0.01 eV (0.7%), and more held layers by 0.06 eV (3.8%), where the percentages are of those energies' mean size.", "method": "Plane-wave PAW DFT in our DFT code. rev-vdW-DF2 made the structures and vibrations, from starts that learned potentials proposed, and r²SCAN+rVV10, optB88-vdW and RPBE are single points on those structures. optB88-vdW is close kin to rev-vdW-DF2, so their agreement shows little, and RPBE has no dispersion, so it binds large fragments too weakly. A star marks what is adsorbed. Each fragment is alone in its cell on a clean face, where a film that grows is crowded and rough. Energies are electronic, with no zero-point energy unless they say so. The slab is Ta27Si60, with its lowest 45 atoms held, in a cell of 1.53 nm² by 22.5 Å, with a dipole correction. Its k-mesh is 2×2 shifted for structures and 3×3 shifted for energies, which are extrapolated from a Gaussian smearing of 0.2 eV. Each energy had a search for lower electronic states. rev-vdW-DF2's also tested for a magnet, and the other methods have spin only where it found one. Wavenumbers are with the slab held still, so by the reduced mass the stretch of a bond to one of its atoms is too low, by up to about half where that atom is much the lighter. Reactants and products are each at their lowest found, and apart, from runs that aren't among those timed here. Atoms count as bonded within 1.22 times the sum of their covalent radii plus 0.1 Å, and hollows of different stacking aren't told apart.", "search": "The learned potential PET-MAD began 18 scans and 40 guesses with the bonds half made, and refined the lowest, which it also tried at 24 other places. Another learned potential climbed from 32 copies of the lowest tops. DFT tried 3 of the lowest paths, and a lower one may exist. Moves between sites and conformers are taken to be faster than the step. One calculator jumped between all these structures, which is the likely cause of any warning on its trajectory's energy.", "known_errors": ["Against 15 barriers of small molecules on Ru, Rh, Ir and NiAl, derived from measurements (three are those of functionals that match molecular beams, one of them RPBE), the mean absolute error was 0.41 eV (46% of the mean size) in rev-vdW-DF2, 0.50 (55%) in r²SCAN+rVV10, 0.35 (39%) in optB88-vdW and 0.16 (18%) in RPBE. On average rev-vdW-DF2 put the 7 from the gas 0.56 eV (77%) too low, the 5 splittings on the surface 0.29 eV (31%) too low and the 3 recombinations 0.28 eV (22%) too high. In rev-vdW-DF2, 29 differences between them of over 0.2 eV (0.87 on average) were 58% off, and 86% had the right sign. So rev-vdW-DF2 missed our pass mark (0.2 eV and 25%, with differences under 50% off and 85% right in sign). RPBE met it. Trends between faces are barely tested. No measured case had a halogen, a precursor or a large ligand, or was on Mo or a silicide.", "A random 162 steps were searched again on PET-MAD alone, about three times as hard and from another seed. In rev-vdW-DF2 its top was over 0.1 eV lower (about 14% of a typical barrier) in 24, and that much higher in 11. Only 10 of the lower ones were converged saddles that lead to the products, and those were at most 0.5 eV lower.", "As a test of the program alone, VASP made r²SCAN+rVV10 single points on the same structures for 1099 steps of smaller fragments without spin. Its barriers differed from our DFT code's by a mean 0.004 eV (0.6% of their mean size), and by at most 0.03."], "outcome": "The top is a saddle that was converged on DFT's forces, with a negative curvature along its mode. DFT relaxations from its two sides gave the structures before and after it. Those could stop at 0.05 eV/Å, so either may be a shelf and no true minimum.", "top_above_the_reactants_eV": {"rev-vdW-DF2": 0.67, "r²SCAN+rVV10": 0.72, "optB88-vdW": 0.68, "RPBE": 0.74, "range": "0.07 eV, 10% of their mean size (0.05 eV without RPBE)"}, "reaction_energy_eV": {"rev-vdW-DF2": -0.4, "r²SCAN+rVV10": -0.47, "optB88-vdW": -0.43, "RPBE": -0.32, "range": "0.15 eV, 37% of their mean size (0.07 eV without RPBE)", "signs": "agree"}, "rates": {"about": "By transition-state theory, at kT/h over the highest in free energy of the top and the two sides, with no tunnelling, diffusion or count of equivalent paths. Where two fragments meet, a constant is per site, and is to be multiplied by both coverages. The adsorbate's atoms vibrate harmonically on a rigid slab, with imaginary modes and those under 50 cm⁻¹ raised to that, which understates the entropy of what is loosely bound.", "°C": [200, 300, 400], "forward": {"rev-vdW-DF2_zero_point_change_to_the_top_eV": -0.13, "rev-vdW-DF2_prefactor_over_the_top_at_300_°C_per_s": "4.1e+12", "log10_rate_constant_per_s": {"rev-vdW-DF2": [6.9, 7.9, 8.7], "r²SCAN+rVV10": [6.3, 7.4, 8.2], "optB88-vdW": [6.7, 7.8, 8.5], "RPBE": [6.1, 7.3, 8.1], "range": [0.8, 0.6, 0.6], "range_without_RPBE": [0.6, 0.5, 0.5]}}, "backward": {"rev-vdW-DF2_zero_point_change_to_the_top_eV": -0.04, "rev-vdW-DF2_prefactor_over_the_top_at_300_°C_per_s": "8.5e+12", "log10_rate_constant_per_s": {"rev-vdW-DF2": [1.9, 3.8, 5.2], "r²SCAN+rVV10": [0.6, 2.8, 4.3], "optB88-vdW": [1.4, 3.5, 4.9], "RPBE": [1.9, 3.9, 5.3], "range": [1.3, 1.1, 1.0], "range_without_RPBE": [1.3, 1.0, 0.9]}}}, "in_rev-vdW-DF2": {"apart": {"CH2CHCH*": "C to 1 Si and 1 Ta (×2); C to 1 Ta", "CHCHCH*": "C to 1 Si and 1 Ta (×2); C to 1 Ta", "H*": "H to 1 Si and 1 Ta"}, "along_the_path": {"before": {"eV_against_the_top_on_the_structures_mesh": -0.65, "parting_C5–H7_Å": 1.1, "bonded": "C to 1 Si and 1 Ta (×2); C to 1 Ta"}, "top": {"eV_against_the_top_on_the_structures_mesh": 0.0, "parting_C5–H7_Å": 1.41, "bonded": "C to 1 Si and 1 Ta (×2); C to 1 Ta; H to 1 Ta"}, "after": {"eV_against_the_top_on_the_structures_mesh": -0.54, "parting_C5–H7_Å": 2.31, "bonded": "C to 1 Si and 1 Ta (×2); C to 1 Ta; H to 2 Ta"}}, "at_the_top": {"bonds_to_the_slab_Å": {"C1–Si(s)": [1.85], "C1–Ta(s)": [2.45], "C3–Ta(s)": [2.44], "C5–Si(s)": [1.91], "C5–Ta(s)": [2.37], "H7–Ta(s)": [1.94]}, "own_bonds_Å": {"C1–H2": 1.1, "C1–C3": 1.4, "C3–H4": 1.1, "C3–C5": 1.46, "C5–H6": 1.1}, "bader_charge_e": -1.71, "bader_charges_e": {"C1": -0.86, "H2": 0.05, "C3": -0.1, "H4": 0.05, "C5": -0.82, "H6": 0.08, "H7": -0.1}, "work_function_eV": {"clean": 4.94, "with_it": 4.49}, "d_band_centre_of_the_bonded_atoms_when_clean_eV": 0.62, "largest_move_of_a_slab_atom_Å": 0.58, "wavenumbers_cm-1": "775i 206 239 333 432 456 540 664 754 827 908 985 996 1122 1234 1304 1413 1448 2986 3003 3019", "structure_Å": "C1 0.00 0.00 1.17; H2 0.96 0.31 1.59; C3 -1.09 0.71 1.69; H4 -0.85 1.44 2.48; C5 -2.47 0.79 1.21; H6 -3.12 1.35 1.90; H7 -2.48 1.94 0.39; Ta(s) -1.12 1.11 -0.71; Si(s) 0.15 -1.25 -0.19; Si(s) -3.50 -0.31 0.04"}}, "run_times": ["a search for a fragment's poses with the learned potential PET-MAD (94 atoms): 626 s on 16 vCPUs (AMD EPYC).", "a search for a step's saddles with the learned potential PET-MAD (94 atoms): 670 s on 16 vCPUs (AMD EPYC).", "rev-vdW-DF2 search for a saddle and its ends in our DFT code, with the learned potential PET-MAD choosing the steps, 2 runs (94 atoms): 787 to 2,124 s each on 16 vCPUs (AMD EPYC, Intel Xeon).", "rev-vdW-DF2 relaxation of a slab in our DFT code (87 atoms): 36 s on 16 vCPUs (AMD EPYC).", "rev-vdW-DF2 single point on a slab in our DFT code, with a search for lower electronic states, 3 runs (87 to 94 atoms): 24 to 279 s each on 16 vCPUs (AMD EPYC).", "r²SCAN+rVV10 single point on a slab in our DFT code, with a search for lower electronic states, 2 runs (87 to 94 atoms): 109 to 276 s each on 16 vCPUs (AMD EPYC, Intel Xeon).", "optB88-vdW single point on a slab in our DFT code, with a search for lower electronic states, 2 runs (87 to 94 atoms): 45 to 150 s each on 16 vCPUs (AMD EPYC, Intel Xeon).", "RPBE single point on a slab in our DFT code, with a search for lower electronic states, 2 runs (87 to 94 atoms): 39 to 86 s each on 16 vCPUs (AMD EPYC).", "searches for saddles and their ends with a learned potential, and not DFT (94 atoms): 21 s on one shared H100.", "rev-vdW-DF2 force constants of an adsorbate by finite differences in our DFT code, 2 runs (94 atoms): 457 to 526 s each on 16 vCPUs (AMD EPYC)."]}